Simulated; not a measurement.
{"formula": "RuRh6Zn", "space_group": "P4/mmm", "property": "electric field gradients and quadrupole couplings", "method": {"name": "r²SCAN", "program": "dft", "known_error": "In our tests on 74 crystals, 83 quadrupole couplings of various elements lay typically 10% from the measured ones, and within 25% four times in five, though small ones can be far off."}, "notes": ["The gradients are for atoms at rest. Vzz is the tensor's principal value of largest size. A coupling is the size of eQVzz/h, for the isotope's tabulated quadrupole moment Q (Stone, IAEA, INDC(NDS)-0833, 2021). A site's number counts its element's sites in the structure's order."], "caution": "Some of these results are doubtful; see the notes after them.", "structure": {"cell": {"a": 3.79, "c": 7.606}, "sites": [["Ru", "1a", 0, 0, 0], ["Rh", "1c", 0.5, 0.5, 0], ["Rh", "1d", 0.5, 0.5, 0.5], ["Rh", "4i", 0, 0.5, 0.2459], ["Zn", "1b", 0, 0, 0.5]], "relaxed_in": "r²SCAN", "starting_structure": "a calculated one from the Alexandria database"}, "values": {"sites": {"Ru": {"Vzz_1e21_V_per_m2": -0.34, "asymmetry": 0.0, "isotope": "101Ru", "quadrupole_coupling_size_MHz": 3.79, "highest_NQR_line_MHz": 1.14}, "Rh1": {"Vzz_1e21_V_per_m2": -1.95, "asymmetry": 0.0}, "Rh2": {"Vzz_1e21_V_per_m2": -0.57, "asymmetry": 0.0}, "Rh3": {"Vzz_1e21_V_per_m2": -1.89, "asymmetry": 0.5}, "Zn": {"Vzz_1e21_V_per_m2": 1.01, "asymmetry": 0.0, "Vzz_axis": "along c", "isotope": "67Zn", "quadrupole_coupling_size_MHz": 2.98, "highest_NQR_line_MHz": 0.893}}}, "ground_state": {"method": "r²SCAN", "program": "dft", "energy_above_hull_meV_per_atom": 21, "magnetic_order": "none"}, "notes_on_the_results": {"notes": ["At Ru, Rh1, Rh2 and Rh3, a coarser mesh of k-points may change the gradient by up to a quarter, or by 0.04 × 10²¹ V/m² where it is small."]}, "run_times": {"this_property": ["r²SCAN single point with electric field gradients (8 atoms, 3,584 k-points): 18 s on 16 vCPUs (AMD EPYC).", "r²SCAN single point with electric field gradients (8 atoms, 1,690 k-points): 32 s on 4 vCPUs (AMD EPYC).", "Together these used 6.9 vCPU-minutes."]}}